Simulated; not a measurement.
{"formula": "CsNiPO4·6H2O", "space_group": "F-43m", "property": "quasiparticle band gap", "method": {"name": "G₀W₀ from r²SCAN, without phonons or spin–orbit coupling, but for the values that name the coupling", "program": "VASP 6.6.1", "known_error": "In our tests on 16 magnetic insulators of 3d metals, G₀W₀ from r²SCAN missed the measured gap, mostly an optical one, by 0.35 eV on average and by 1.1 at worst, and was usually too narrow."}, "notes": ["The d orbitals of Ni are filled as in the ground state, but neither r²SCAN nor G₀W₀ has a U.", "The least direct gap is taken within one spin.", "Excitations within a partly filled d shell can absorb light far below this gap.", "VASP gives the quasiparticle levels, in the ground state's magnetic order, and our own scripts extrapolate them in k-points and basis and interpolate them between k-points.", "Coordinates of k are in the reciprocal axes of the conventional cell.", "The remaining notes are on the crystal's structure and ground state.", "r²SCAN+U can choose the wrong magnetic order, or give one to a crystal that really has none."], "caution": "The crystal's structure or ground state is in some doubt; see the notes after the results.", "structure": {"cell": {"a": 9.995}, "sites": [["Cs", "4a", 0, 0, 0], ["Ni", "4c", 0.25, 0.25, 0.25], ["H", "48h", 0.1917, 0.1917, 0.5103], ["P", "4b", 0.5, 0.5, 0.5], ["O", "16e", 0.5893, 0.5893, 0.5893], ["O", "24g", 0.0446, 0.25, 0.25]], "relaxed_in": "r²SCAN+U (U = 2.4 eV on Ni)", "starting_structure": "a calculated one from the Materials Cloud three-dimensional crystals database, as copied in the data set Massive Atomic Diversity"}, "values": {"band_gap_eV": 7.01, "gap_type": null, "valence_top_at": "near k = (0.33, 0.33, 0.33)", "conduction_bottom_at": "Γ", "least_direct_gap_eV": 7.07, "least_direct_gap_at": "Γ", "numerical_error_eV": 0.08, "band_gap_with_spin_orbit_eV": 7.0, "band_gap_in_r²SCAN_eV": 3.7, "distance_between_the_two_spins'_valence_tops_eV": 0.46, "distance_between_the_two_spins'_conduction_bottoms_eV": 0.04, "quasiparticle_weight_at_valence_top": 0.75, "quasiparticle_weight_at_conduction_bottom": 0.88}, "ground_state": {"method": "r²SCAN+U", "program": "our DFT code", "energy_above_hull_meV_per_atom": 0, "band_gap_eV": 5.04, "magnetic_order": "ferromagnetic", "kind_of_order_is_decided_in_this_method": false}, "notes_on_the_results": {"notes": ["The valence top is in the minority spin, and the conduction bottom in the other.", "In r²SCAN+U the conduction-band bottom lies elsewhere, at X.", "The valence top of the minority spin lies 0.46 eV above the other spin's, and the conduction bottom of the majority spin lies 0.04 eV below the other spin's. So either spin may have the conduction bottom, whichever is named here. The two bottoms lie 0.17 eV apart in r²SCAN+U (with the other spin's lower) and 0.79 eV apart in r²SCAN (with the other spin's lower). In r²SCAN+U the valence top belongs to the other spin.", "By their charge within the atoms' spheres, at the nearest k-points that were calculated, the states at the top are 81% Ni d and 10% O p, and those at the bottom 15% O s. At the bottom, most of the charge lies between the spheres. At the k-points that were calculated, the lowest empty level with 35% or more of its charge in d orbitals lies 1.02 eV above the bottom. It has 80% in them, with most on Ni. In r²SCAN a d level is the lowest. In these runs r²SCAN's own gap is 3.70 eV, and these two states lie 4.50 eV apart in it. The electrons' permittivity ε∞, in the RPA on r²SCAN's orbitals, is 2.2 on the finest mesh. The quasiparticles' weights Z are 0.75 at the top and 0.88 at the bottom.", "Convergence: meshes of 4 and 32 k-points, with the screening and the empty bands cut off at 100 eV, put the two edge states 6.65 eV apart. Extrapolating the mesh changes that by 0.00 eV, and extrapolating the basis by +0.36 eV. These steps are numerical, and only their sum is G₀W₀'s gap. The basis's effect was found on a coarse mesh, with cutoffs of up to 340 eV, and carried to these states by a fit on their orbitals. The gap's numerical error is about ±0.08 eV, mostly from the basis. The error of the conduction bottoms' distance is about ±0.06 eV.", "With spin–orbit coupling and the spins along c, the gap is 7.00 eV, the two spins' conduction bottoms lie 0.04 eV apart and the lowest empty d level lies 1.02 eV above the bottom. The shifts are those of like states in self-consistent r²SCAN+U, at the edges' k-points and others near them in energy. That run has a U of 4 eV, starts from the collinear filling of the d orbitals, and tries no other.", "The remaining notes are on the crystal's structure and ground state.", "The magnetic order is undecided, since the lowest states are too close to rank with confidence. The spins lie 7.1 Å or more apart and hardly couple, so they would be paramagnetic at all but the lowest temperatures.", "The gap depends on the order: in r²SCAN+U and on the same k-points, another state, with opposed spins and no net moment, has a gap that is 0.05 eV wider."]}, "run_times": {"this_property": ["Our DFT code, r²SCAN+U single point with band energies (25 atoms, 6×6×6 k-mesh, bands at 2 k-points, spin-polarised): 12 s on 16 vCPUs (Intel Xeon)."]}}